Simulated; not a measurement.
{"formula": "MgHg3S4", "space_group": "P-43m", "property": "self-trapping of a carrier as a small polaron", "of": {"carrier": "electron"}, "method": {"name": "r²SCAN+rVV10 supercell at one k-point, searched from several distortions in PBEsol, with the carrier's self-interaction avoided by taking its energy from an orbital of the distorted, neutral cell and its forces from a run with a twentieth of it, and corrected for the cell's size", "program": "VASP 6.6.1, with our DFT code for the permittivities, and pydefect 0.10.1 for the correction", "known_error": "In 34 cases in oxides and halides, of which only three were free holes, it agreed with measurement on whether a carrier traps itself."}, "notes": ["A starting distortion around a single atom was calculated for Hg, and for no other element.", "The values leave out spin–orbit coupling.", "The remaining notes are on the crystal's structure and ground state.", "Without spin–orbit coupling, a narrow gap in r²SCAN+rVV10 of a compound of Sb, Te, Hg or Tl can be too wide as well as too narrow."], "structure": {"cell": {"a": 5.83}, "sites": [["Mg", "1a", 0, 0, 0], ["Hg", "3c", 0, 0.5, 0.5], ["S", "4e", 0.2422, 0.2422, 0.2422]], "relaxed_in": "r²SCAN+rVV10", "starting_structure": "a calculated one from the Alexandria database"}, "values": {"trapping_energy_eV": 0.0}, "ground_state": {"method": "r²SCAN+rVV10", "program": "our DFT code", "energy_above_hull_meV_per_atom": 54, "magnetic_order": "none"}, "notes_on_the_results": {"notes": ["The supercell has 48 atoms, and its images lie 10.1 Å apart. In that cell, at one mean-value k-point, away from Γ, VASP relaxed two starting distortions with PBEsol, in which none bound the electron, and then the likeliest of them with r²SCAN+rVV10. In r²SCAN+rVV10, at that k-point, the undistorted cell's lowest empty orbital is 59% on S and 39% on Hg, counting only what lies within spheres about the atoms, which would miss much of it if it is s-like.", "No self-trapped electron was found. Held on a single Hg (one with 4 S neighbours), it costs 1.49 eV more than a free electron at the conduction-band bottom, and is on the verge of spreading out. So the trapping energy is given as 0. A large polaron, wider than the cell, isn't ruled out."]}, "run_times": {"this_property": ["Our DFT code, r²SCAN single point, 2 runs (8 atoms): 7 s (54 k-points) and 13 s (256 k-points) on 4 vCPUs (Intel Xeon).", "Our DFT code, r²SCAN single point with band energies, 2 runs (8 atoms, 108 k-points): 5 s (bands at 3 k-points) and 9 s (bands at 51 k-points) on 4 vCPUs.", "Our DFT code, r²SCAN DFPT Γ-point phonons, permittivity and Born charges with their ground state (8 atoms, 108 k-points, 9×9×9 k-mesh for the density and further k-points of its own for the field's response): 50 s on 16 vCPUs (AMD EPYC).", "pydefect, finite-size charge corrections: 3 s on 4 vCPUs (Intel Xeon)."]}}